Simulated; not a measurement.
{"formula": "Li2Mg2NiPtSn2", "space_group": "P-4m2", "property": "band gap", "method": {"name": "HSE06, without phonons or spin–orbit coupling", "program": "dft", "known_error": "In our tests HSE06 closed several narrow gaps, of up to 0.3 eV, and an optical one of 0.75 eV. A zero can also be false where the real crystal has a lower symmetry."}, "structure": {"cell": {"a": 4.483, "c": 6.377}, "sites": [["Li", "1a", 0, 0, 0], ["Li", "1c", 0.5, 0.5, 0.5], ["Mg", "2g", 0, 0.5, 0.249], ["Ni", "1b", 0.5, 0.5, 0], ["Pt", "1d", 0, 0, 0.5], ["Sn", "2g", 0, 0.5, 0.7648]], "relaxed_in": "r²SCAN", "starting_structure": "a calculated one from the Open Quantum Materials Database"}, "values": {"band_gap_eV": 0.0, "band_gap_with_spin_orbit_eV": null}, "ground_state": {"method": "r²SCAN", "program": "dft", "energy_above_hull_meV_per_atom": 2, "band_gap_eV": 0.0, "band_gap_with_spin_orbit_eV": 0.0, "magnetic_order": "none"}, "notes_on_the_results": {"notes": ["HSE06 with spin–orbit coupling wasn't run, since so plain a metal would have no gap with it either."]}, "run_times": {"this_property": ["HSE06 single point with band energies (8 atoms, 108 k-points, bands at 5 k-points): 19 s on 16 vCPUs (Intel Xeon)."]}}